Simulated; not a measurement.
{"formula": "CaCo6Sb4", "space_group": "P-6m2", "property": "electric field gradients and quadrupole couplings", "method": {"name": "r²SCAN", "program": "dft", "known_error": "In our tests on 74 crystals, none a known magnet or with a U, 83 quadrupole couplings lay typically 10% from the measured ones, but small ones can be far off, and in four salts with nearly degenerate d orbitals Fe's Mössbauer splittings were mostly 1.6 to 3 times too large."}, "notes": ["The gradients are for atoms at rest. Vzz is the tensor's principal value of largest size. A coupling is the size of eQVzz/h, for the isotope's tabulated quadrupole moment Q (Stone, IAEA, INDC(NDS)-0833, 2021). A site's number counts its element's sites in the structure's order.", "Spin–orbit coupling is left out, which can move the gradients at and beside Sb. In our tests it moved some heavy elements' by next to nothing, and Bi's in Bi₂Se₃ by over half.", "The gradients are those of the magnetic state, whose order, uneven filling of the orbitals or slight distortion can give a site a gradient or an asymmetry that the structure's symmetry forbids. Where it makes a site's atoms differ, the largest is given. An NQR line leaves out the hyperfine field of that order, which would split it.", "The remaining notes are on the crystal's structure and ground state.", "r²SCAN puts the magnetic metals Cr, Fe and Co too low in energy beside many of their compounds, so one that has been made can seem unstable, most of all where that element is among its competing phases.", "r²SCAN can give a metal moments that are too large, or that the real one lacks, and can choose the wrong order."], "caution": "Some of these results are doubtful; see the notes after them.", "structure": {"cell": {"a": 7.189, "c": 4.038}, "sites": [["Ca", "1a", 0, 0, 0], ["Co", "3j", 0.5449, 0.4551, 0], ["Co", "3k", 0.2121, 0.7879, 0.5], ["Sb", "1c", "1/3", "2/3", 0], ["Sb", "3k", 0.8162, 0.1838, 0.5]], "relaxed_in": "r²SCAN", "starting_structure": "a calculated one from the Alexandria database"}, "values": {"sites": {"Ca": {"Vzz_1e21_V_per_m2": -1.1, "asymmetry": 0.0, "isotope": "43Ca", "quadrupole_coupling_size_MHz": 1.08, "highest_NQR_line_MHz": 0.232}, "Co1": {"Vzz_1e21_V_per_m2": 4.94, "asymmetry": 0.35, "isotope": "59Co", "quadrupole_coupling_size_MHz": 50.2, "highest_NQR_line_MHz": 10.6}, "Co2": {"Vzz_1e21_V_per_m2": -2.63, "asymmetry": 0.97, "isotope": "59Co", "quadrupole_coupling_size_MHz": 26.7, "highest_NQR_line_MHz": 5.15}, "Sb1": {"Vzz_1e21_V_per_m2": -7.54, "asymmetry": 0.0, "Vzz_axis": "along c", "isotope": "121Sb", "quadrupole_coupling_size_MHz": 99.0, "highest_NQR_line_MHz": 29.7}, "Sb2": {"Vzz_1e21_V_per_m2": 11.1, "asymmetry": 0.62, "Vzz_axis": "at right angles to c", "isotope": "121Sb", "quadrupole_coupling_size_MHz": 145, "highest_NQR_line_MHz": 40.9}}}, "ground_state": {"method": "r²SCAN", "program": "dft", "energy_above_hull_meV_per_atom": 241, "magnetic_order": "ferromagnetic", "kind_of_order_is_decided_in_this_method": false}, "notes_on_the_results": {"notes": ["By Löwdin's projections, Sb1's p orbital along the axis of Vzz holds 1.28 electrons, and the two across it 1.27 each on average; Sb2's p orbital along the axis of Vzz holds 1.15 electrons, and the two across it 1.28 each on average. These counts move charge from anions to cations, so they compare only between sites with like neighbours, and to about 0.03 electron. In our tests an imbalance of under 0.2 electron followed the gradient poorly.", "At Ca, Co1 and Co2, a coarser mesh of k-points may change the gradient by up to a quarter, or by 0.04 × 10²¹ V/m² where it is small.", "Where the asymmetry is near 1, Vzz's sign and axis say little.", "The remaining notes are on the crystal's structure and ground state.", "The magnetic order is undecided, since the lowest states are too close to rank with confidence."]}, "run_times": {"this_property": ["r²SCAN single point with electric field gradients, 2 runs (11 atoms, spin-polarised): 88 s (588 k-points) and 2.5 min (1,296 k-points) on 16 vCPUs (Intel Xeon).", "r²SCAN single point (11 atoms, 576 k-points, spin-polarised): 79 s on 16 vCPUs (Intel Xeon).", "Together these used 85 vCPU-minutes."]}}